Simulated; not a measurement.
{"formula": "Ti4VFe3", "space_group": "P4/mmm", "property": "magnetic ground state among collinear orders", "method": {"name": "r²SCAN", "program": "dft", "known_error": "On metals of V to Ni other than oxides and halides in our tests, it told rightly whether a magnet has a net moment or is an antiferromagnet in 82 of 96, made strong magnets' net moments 14% too large on average, and gave moments to 13 of 22 that have no magnetic order. Its competing phases and elements may have used any of our builds. Put on one zero, their energies agreed within 0.13 meV per atom in nine of ten, but about one magnetic run in fifty ended in another state."}, "notes": ["The moments are spins alone, and a site's is that within a sphere whose radius is about 0.4 of its atom's shortest bond.", "A label such as Fe1 counts that element's sites, in the structure's order.", "r²SCAN puts the magnetic metals Cr, Fe and Co too low in energy beside many of their compounds, so one that has been made can seem unstable, most of all where that element is among its competing phases.", "Plain r²SCAN's moments in the antiferromagnetic metals that we tested were about right where the measured ones are large, but 1 to 2 μB too high where those are about 2 μB or less. Plain r²SCAN also gives moments, small or large, to many metals that have no magnetic order."], "caution": "Some of these results are doubtful; see the notes after them.", "values": {"magnetic_order": "antiferromagnetic", "kind_of_order_is_decided_in_this_method": true, "net_moment_μB_per_formula_unit": 0.0, "site_moments_μB": {"V": [1.85, -1.85], "Fe1": [0.09, -0.09], "Fe2": [0.04, -0.04]}, "list_of_orders": [{"order": "the ground state's order (spins opposed in all of the V–V pairs at 2.94 Å)", "energy_meV_per_magnetic_atom": -169}, {"order": "spins opposed in half of the V–V pairs at 2.94 Å (1.4 μB on V)", "energy_meV_per_magnetic_atom": -20}, {"order": "no moments", "energy_meV_per_magnetic_atom": 0}]}, "structure": {"cell": {"a": 2.974, "c": 12.168}, "sites": [["Ti", "2g", 0, 0, 0.1398], ["Ti", "2g", 0, 0, 0.3799], ["V", "1c", 0.5, 0.5, 0], ["Fe", "1d", 0.5, 0.5, 0.5], ["Fe", "2h", 0.5, 0.5, 0.2592]], "relaxed_in": "r²SCAN", "starting_structure": "a calculated one from the Alexandria database"}, "ground_state": {"method": "r²SCAN", "program": "dft", "energy_above_hull_meV_per_atom": 14}, "notes_on_the_results": {"notes": ["By their coarse meshes of k-points, the list's energies can be several meV off.", "Spins are opposed in all of the V–V pairs at 2.97 Å and in none at 4.21 Å. The spins form alternating (110) layers, 2.1 Å apart.", "This is the lowest state found from 19 collinear starts. The list's distances and energies, per V, are from rougher runs with fewer k-points, on the structure relaxed from parallel spins. With the two compared states relaxed and with the full k-points, this state lies 195 meV per V below the state without moments."]}}